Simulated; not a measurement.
{"compound": "C10H36N10Si2", "formula": "C10H36N10Si2", "g_per_mol": 352.6, "smiles": "CN(C)N[SiH](NN(C)C)N(N(C)C)[SiH](NN(C)C)NN(C)C", "crystal": "The start is a measured structure (at 153 K, Gronde et al., 2009, doi:10.1039/b900293f; COD 7001654). As it's used here, it's in P-1 and is made of molecules, with 4 C10H36N10Si2 in a primitive cell.", "method": "Plane-wave PAW DFT in VASP 6.6.1, at 520 eV, without spin–orbit coupling. rev-vdW-DF2 relaxed the crystal, with its cell and in its starting symmetry unless a mode at Γ proved clearly unstable, and the free molecule. r²SCAN-D4, r²SCAN+rVV10 and, in all but the dearest crystals, PBE0-D4 are single points on those structures. The compound is taken to stay this crystal and to evaporate whole: melting, other crystal forms, the loss of a ligand and decomposition weren't calculated, so a value doesn't show that it can be sublimed. Each molecule is in a cube that keeps it over 9 Å from its images, with a dipole correction. The crystal's k-mesh is 2×2×1 for its energies, in a primitive cell of 11.0×11.7×16.4 Å, and repeats over at least 10.5 Å for its relaxation. PBE0's exact exchange is cut off at 7 Å in both phases. No larger or smaller molecule was tried in the vapour. Its vibrations weren't calculated, so it has no vapour pressure, and the crystal's stability is untested.", "known_errors": ["In a check against measurements, rev-vdW-DF2 met our marks for enthalpies and temperatures, but missed our mark for changes between like compounds. They're mostly halides, carbonyls, cyclopentadienyls and β-diketonates, with no amide or alkoxide. Some vibrations, single points and gases' shapes were redone after its first scores.", "On 69 measured crystals the enthalpy's mean error was 13% in rev-vdW-DF2, 13% in r²SCAN-D4, 19% in r²SCAN+rVV10 and 11% in PBE0-D4, with biases of +8%, +3%, +17% and +3%. Part of that is the measurements', as two of one compound differ by 13% on average, in the 39 that have several. In rev-vdW-DF2 the change between 92 like pairs was off by 14 kJ/mol (81% of its mean size), with the right sign in 40 of the 53 changes of 10 kJ/mol or more.", "On 29, the kelvins at which a measured pressure is reached were off by 8%, 12%, 8% and 12%, in that order of methods, and the pressures by a mean 1.0, 1.6, 1.0 and 1.7 powers of ten. For the 16 metal-organics, hypothetical packings included, log10 of the calculated pressure over the measured one averaged +1.2, +1.9, +0.1 and +2.4, and 9 M(acac)3's entropies of sublimation were 12 to 20% too high, which r²SCAN+rVV10's high enthalpies offset.", "Hypothetical packings were off by 24% in 25 enthalpies and 15% in 6 temperatures, in rev-vdW-DF2. The worst temperature, ZrBr4's, was off by -44%.", "A second DFT program, our DFT code, repeated 44 early crystals' static energies on the same structures. It differed by a mean 1.5% in r²SCAN+rVV10, but was always lower in rev-vdW-DF2: by 4 to 7% for compounds with carbon, and by up to 18% for halides.", "In small crystals, 680 eV (six tested) or finer grids (five) moved the static energies by 0.6% at most. Another 3 Å on the least vacuum and the mesh's least repeat (eleven) moved them by up to 0.3%, or 2% in SbI3. A larger cell for the vibrations moved six crystals' entropies by up to 1.6%, and their lowest optical modes by up to 7%, but in 39 whose first cell had forces of over 0.04 eV/Å it moved the entropy by up to 6%, and in 17 of those a low mode by 10 to 58%. ", "For a random 30 early molecules of over 35 atoms, a longer search of the gas's shapes, from another seed, gained at most 0.6 kJ/mol (0.3% of the static energy). "], "spin": {"net_unpaired_electrons": "0", "about": "No other spin of the crystal's own molecule was calculated."}, "sublimation": [{"change": "C10H36N10Si2, crystal → C10H36N10Si2, gas", "static_energy_kJ_per_mol": {"rev-vdW-DF2": 131.1, "r²SCAN-D4": 120.2, "r²SCAN+rVV10": 138.1, "PBE0-D4": 112.3, "range": "25.8 kJ/mol, 21% of their mean size"}, "enthalpy_at_298_K_kJ_per_mol_guessed_as_2RT_less": {"rev-vdW-DF2": 126.1, "r²SCAN-D4": 115.2, "r²SCAN+rVV10": 133.2, "PBE0-D4": 107.3, "range": "25.9 kJ/mol, 22% of their mean size"}}], "parts_of_the_first_static_energy_kJ_per_mol": {"parting_the_rigid_molecules_in_rev-vdW-DF2": 138.6, "their_relaxing_in_the_gas_in_rev-vdW-DF2": -7.5, "the_D4_term_of_r²SCAN-D4": 74.0, "the_D4_term_of_PBE0-D4": 117.7}, "in_rev-vdW-DF2": {"mean_bonds_Å": {"measured": {"Si–N": 1.706}, "relaxed_crystal": {"Si–N": 1.732}, "gas": {"Si–N": 1.732}}, "crystal": {"density_g_per_cm3": 1.135, "short_contacts_between_molecules_Å": {"N···H": 2.16, "C···H": 2.6, "H···H": 2.17}, "space_group": "P-1", "hall_symbol": "-P 1", "cell_Å_and_degrees": [11.018, 11.651, 16.397, 80.209, 87.908, 84.63], "fractional_sites": "Si 0.7116 0.6112 0.2533; Si 0.8330 0.5754 0.0813; Si 0.3373 0.8216 0.2459; Si 0.2418 0.8657 0.4219; N 0.8403 0.4278 0.3559; N 0.5636 0.4351 0.2500; N 0.8018 0.3549 0.0515; N 0.0455 0.5395 0.1681; N 0.6801 0.7663 0.1156; N 0.8378 0.5200 0.2867; N 0.5793 0.5440 0.2749; N 0.7672 0.4447 0.0989; N 0.9893 0.5655 0.0895; N 0.7496 0.6568 0.1490; N 0.4863 0.0018 0.2333; N 0.1903 0.9934 0.1467; N 0.0101 0.8850 0.3617; N 0.2521 0.0944 0.4333; N 0.3794 0.6673 0.3823; N 0.4655 0.8912 0.2128; N 0.2048 0.9072 0.2188; N 0.0858 0.8562 0.4320; N 0.2851 0.0040 0.3862; N 0.3137 0.7804 0.3529; C 0.9324 0.4448 0.4137; C 0.8655 0.3154 0.3278; C 0.5431 0.3472 0.3230; C 0.4613 0.4493 0.1938; C 0.8570 0.2502 0.1037; C 0.6951 0.3289 0.0097; C 0.1352 0.4384 0.1732; C 0.0970 0.6421 0.1881; C 0.7616 0.8552 0.0821; C 0.5887 0.7515 0.0565; C 0.4934 0.0883 0.1578; C 0.5978 0.9914 0.2807; C 0.1674 0.1094 0.1696; C 0.0905 0.9682 0.0983; C 0.9334 0.7905 0.3577; C 0.9375 0.9965 0.3625; C 0.3537 0.1109 0.4837; C 0.2121 0.2027 0.3788; C 0.2981 0.5831 0.4249; C 0.4827 0.6775 0.4333; H 0.9177 0.5206 0.2507; H 0.5016 0.5832 0.2999; H 0.7059 0.4231 0.1471; H 0.0480 0.5920 0.0406; H 0.9369 0.3717 0.4662; H 0.9076 0.5272 0.4370; H 0.0248 0.4493 0.3836; H 0.7950 0.3059 0.2843; H 0.8637 0.2442 0.3814; H 0.9560 0.3080 0.2955; H 0.6191 0.3426 0.3654; H 0.5381 0.2613 0.3042; H 0.4563 0.3695 0.3562; H 0.3762 0.4849 0.2226; H 0.4455 0.3641 0.1772; H 0.4825 0.5097 0.1370; H 0.9360 0.2731 0.1345; H 0.8875 0.1836 0.0652; H 0.7918 0.2118 0.1521; H 0.6219 0.2993 0.0548; H 0.7208 0.2595 0.9726; H 0.6588 0.4083 0.9686; H 0.0907 0.3633 0.1598; H 0.1715 0.4175 0.2363; H 0.2125 0.4538 0.1284; H 0.1710 0.6717 0.1440; H 0.1353 0.6214 0.2507; H 0.0243 0.7137 0.1869; H 0.8196 0.8704 0.1319; H 0.7072 0.9373 0.0575; H 0.8216 0.8293 0.0313; H 0.6284 0.7242 0.9989; H 0.5329 0.8354 0.0400; H 0.5289 0.6858 0.0869; H 0.6855 0.7189 0.2913; H 0.8185 0.6353 0.9938; H 0.5410 0.8486 0.1879; H 0.1298 0.9041 0.2592; H 0.0393 0.8614 0.4871; H 0.3529 0.0210 0.3416; H 0.5746 0.0677 0.1185; H 0.5001 0.1755 0.1741; H 0.4109 0.0893 0.1219; H 0.5891 0.9270 0.3375; H 0.6794 0.9624 0.2448; H 0.6122 0.0767 0.2977; H 0.0811 0.1177 0.2068; H 0.1605 0.1763 0.1133; H 0.2430 0.1251 0.2070; H 0.1109 0.8817 0.0801; H 0.0023 0.9678 0.1343; H 0.0790 0.0351 0.0424; H 0.9915 0.7093 0.3549; H 0.8780 0.8120 0.3016; H 0.8704 0.7758 0.4124; H 0.8827 0.0191 0.3060; H 0.9996 0.0648 0.3635; H 0.8750 0.9927 0.4176; H 0.3803 0.0284 0.5250; H 0.3252 0.1789 0.5214; H 0.4349 0.1380 0.4451; H 0.2858 0.2339 0.3343; H 0.1844 0.2715 0.4160; H 0.1341 0.1887 0.3430; H 0.3482 0.4955 0.4346; H 0.2192 0.5819 0.3858; H 0.2651 0.6027 0.4862; H 0.4547 0.7055 0.4930; H 0.5414 0.7405 0.3981; H 0.5360 0.5917 0.4459; H 0.3605 0.7124 0.2094; H 0.2792 0.8201 0.5092"}, "gas": {"C10H36N10Si2": {"search": "The learned potential OrbMol-v2 relaxed 40 shaken starts, with any groups turned, and no other isomer tried. DFT relaxed the shape that it has in the crystal's start, and the potential's lowest. They ended within 0.3 kJ/mol.", "dipole_D": 1.45, "structure_Å": "Si -1.618 -0.373 0.587; Si 0.469 1.645 -0.634; N -0.276 -2.186 2.116; N -1.421 -1.907 -1.656; N 2.337 -0.036 -1.790; N 1.994 1.295 1.636; N -2.284 2.017 -0.183; N -0.195 -0.989 1.350; N -2.265 -1.432 -0.619; N 0.981 0.248 -1.486; N 1.587 2.144 0.580; N -1.116 1.158 -0.080; C -0.517 -1.891 3.527; C 0.944 -2.963 1.950; C -1.050 -3.302 -1.432; C -2.051 -1.720 -2.960; C 2.714 -1.324 -1.221; C 2.554 -0.007 -3.234; C 3.431 1.037 1.570; C 1.599 1.853 2.927; C -2.154 3.209 0.643; C -2.643 2.308 -1.565; H 0.602 -0.373 1.592; H -3.109 -1.998 -0.465; H 0.315 -0.517 -1.693; H 2.029 3.072 0.578; H -0.624 -2.832 4.089; H -1.446 -1.312 3.625; H 0.316 -1.303 3.977; H 0.859 -3.909 2.507; H 1.840 -2.415 2.328; H 1.101 -3.182 0.886; H -0.322 -3.621 -2.196; H -1.936 -3.975 -1.487; H -0.604 -3.394 -0.435; H -1.362 -2.055 -3.750; H -2.272 -0.654 -3.106; H -3.000 -2.296 -3.049; H 2.535 -1.307 -0.138; H 3.780 -1.517 -1.416; H 2.120 -2.162 -1.658; H 1.950 -0.781 -3.763; H 3.619 -0.187 -3.448; H 2.272 0.980 -3.622; H 3.675 0.654 0.571; H 3.710 0.294 2.334; H 4.022 1.964 1.749; H 2.084 2.837 3.117; H 1.888 1.160 3.732; H 0.509 1.987 2.942; H -1.944 2.905 1.679; H -3.108 3.759 0.622; H -1.348 3.896 0.307; H -3.604 2.847 -1.569; H -2.774 1.359 -2.103; H -1.893 2.926 -2.102; H -2.781 -0.194 1.505; H 0.358 2.909 -1.425"}}}, "run_times": ["r²SCAN single point on a molecule, to choose its spin, in VASP (58 atoms): 44 s on 16 vCPUs (AMD EPYC).", "rev-vdW-DF2 relaxation of a crystal and its cell in VASP (232 atoms): 1,003 s on 32 vCPUs (Intel Xeon).", "single points on a crystal, up to r²SCAN+rVV10, in VASP (232 atoms): 1,038 s on 32 vCPUs (AMD EPYC).", "single points on a crystal, up to PBE0, in VASP (232 atoms): 7,715 s on 32 vCPUs (AMD EPYC).", "rev-vdW-DF2 single point on a molecule in its crystal's shape, in VASP, 2 runs (58 atoms): 150 to 201 s each on 16 vCPUs (AMD EPYC).", "a search of a molecule's shapes, with the learned potential OrbMol-v2 (58 atoms): 208 s on 8 vCPUs (Intel Xeon).", "rev-vdW-DF2 relaxation of a molecule in VASP, 2 runs (58 atoms): 1,042 to 1,094 s each on 16 vCPUs (AMD EPYC).", "single points on a molecule, up to r²SCAN+rVV10, in VASP (58 atoms): 277 s on 16 vCPUs (AMD EPYC).", "single points on a molecule, up to PBE0, in VASP (58 atoms): 239 s on 16 vCPUs (AMD EPYC)."]}